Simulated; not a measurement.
{"formula": "Eu3InO", "space_group": "Pm-3m", "property": "magnetic moments under pressure", "method": {"name": "r²SCAN+rVV10, from cells of slightly less and more volume with the shape and atoms relaxed, at 0 K", "program": "dft", "known_error": "In our tests of r²SCAN on three strongly magnetic metals, the net moment's fall with pressure was within 12% of the measured one in two of them, but three times too small in YFe₂, and in 29 crystals whose d ln m/d ln V was 1 or more, another meta-GGA found no magnetic order in half, and typically differed by a factor of two in the rest."}, "notes": ["The remaining notes are on the crystal's structure and ground state.", "r²SCAN puts Eu's filled 4f levels too high, which narrows the gap of a compound of divalent Eu or closes it, and its volume can be 5% too small. It also binds trivalent Eu too weakly, by about 0.6 eV for each Eu atom beyond its usual error, in our test against measurement."], "caution": "The crystal's structure or ground state is in some doubt; see the notes after the results.", "values": {"log_moment_slope_with_log_volume": 0.09, "hydrostatic_bulk_modulus_GPa": 52.3}, "structure": {"cell": {"a": 4.996}, "sites": [["Eu", "3c", 0, 0.5, 0.5], ["In", "1a", 0, 0, 0], ["O", "1b", 0.5, 0.5, 0.5]], "relaxed_in": "r²SCAN+rVV10", "starting_structure": "a calculated one from the Materials Project"}, "ground_state": {"method": "r²SCAN+rVV10", "program": "dft", "energy_above_hull_meV_per_atom": 0, "magnetic_order": "ferromagnetic", "kind_of_order_is_decided_in_this_method": false}, "notes_on_the_results": {"notes": ["With 2% less and more volume (steps of 0.02 in ln V), and the shape and atoms relaxed, in the same magnetic order, the pressure changes by +1.10 and −0.99 GPa, which is a bulk modulus of 52.3 GPa.", "The integral of the spin density's size, which is 4.31 μB per atom, changes by −0.16% when squeezed and by +0.20% when stretched, so d ln m/d ln V is 0.09. The net moment changes by −0.052 and +0.061 μB per formula unit.", "The remaining notes are on the crystal's structure and ground state.", "The magnetic order is undecided, since the lowest states are too close to rank with confidence.", "r²SCAN+rVV10 can choose the wrong magnetic order in a metal."]}, "run_times": {"this_property": ["r²SCAN+rVV10 relaxation in a fixed cell, 3 runs (5 atoms, 686 k-points, spin-polarised, 1 step): 9 to 12 s each on 16 vCPUs (AMD EPYC), summing to 32 s."]}}